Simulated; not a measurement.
{"formula": "ScNi2RuB", "space_group": "P4/mmm", "property": "Mössbauer parameters", "of": {"nucleus": "99Ru"}, "method": {"name": "r²SCAN", "program": "dft", "known_error": "In our tests its isomer shifts missed 11 measured ones by 0.06 mm/s on average, of a range of 1.9."}, "notes": ["The parameters are for atoms at rest. Velocities are for the γ ray of 89.4 keV. The coupling is eQVzz, for the excited level's tabulated quadrupole moment Q of +231 mb (Stone, IAEA, INDC(NDS)-0833, 2021).", "The isomer shift is against Ru metal, from the density at the nucleus by a straight line that is fitted to the measured shifts of 11 sites. Four of those are complex ions, which we calculated in salts of our own choice. We haven't compared this nucleus's calculated couplings with measured ones."], "structure": {"cell": {"a": 3.871, "c": 4.078}, "sites": [["Sc", "1a", 0, 0, 0], ["Ni", "2e", 0, 0.5, 0.5], ["Ru", "1c", 0.5, 0.5, 0], ["B", "1d", 0.5, 0.5, 0.5]], "relaxed_in": "r²SCAN", "starting_structure": "a calculated one from the Open Quantum Materials Database"}, "values": {"sites": {"Ru": {"isomer_shift_mm_per_s": -0.23, "quadrupole_coupling_mm_per_s": -0.73, "Vzz_1e21_V_per_m2": -9.38, "asymmetry": 0, "Vzz_axis": "along c (towards a neighbouring B)"}}}, "ground_state": {"method": "r²SCAN", "program": "dft", "energy_above_hull_meV_per_atom": 30, "magnetic_order": "none"}, "notes_on_the_results": {"notes": ["By Löwdin's projections, Ru's d orbitals hold 7.51 electrons, and dxy + dx²−y² − (dxz + dyz)/2 − dz² is +0.37, with z along the axis of Vzz. These counts move charge from anions to cations, so they compare only between sites with like neighbours, and to about 0.03 electron. A positive imbalance makes Vzz more positive, but uneven p orbitals, which aren't counted, often outweigh it."]}, "run_times": {"this_property": ["r²SCAN single point with electric field gradients, 2 runs (5 atoms): 21 s (3,042 k-points) and 35 s (6,300 k-points) on 4 vCPUs (AMD EPYC).", "r²SCAN single point (5 atoms, 1,400 k-points): 12 s on 4 vCPUs (AMD EPYC).", "Together these used 4.5 vCPU-minutes."]}}